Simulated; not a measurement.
{"formula": "Ba3Sc2O5F2", "space_group": "I4/mmm", "property": "electronic permittivity and Born charges", "method": {"name": "HSE06 perturbation theory, with the ions held, on the structure from r²SCAN", "program": "dft", "known_error": "In our tests of HSE06 on 19 crystals without moments, the electronic permittivity was typically 2% from the measured one, and at worst 35% too low."}, "notes": ["The indices and the reflectance, at normal incidence, hold well below the gap and above the vibrations, and the polarisability is by Clausius and Mossotti's relation. A single permittivity is a mean over directions, and the single index and the reflectance follow from the mean electronic permittivity. The principal indices are listed lowest first, and the birefringence is their spread.", "Tensors have x along a and y in the plane of a and b, and a Born tensor is that of the atom at its site's listed position, with a row for each direction of the field. An element's sites are numbered in the structure's order.", "The structure's stability wasn't tested in HSE06.", "The remaining notes are on the crystal's structure and ground state.", "The gap in r²SCAN is typically 20 to 30% too narrow, by our tests."], "values": {"electronic_permittivity": 3.43, "refractive_index": 1.85, "principal_refractive_indices": [1.802, 1.878, 1.878], "birefringence": 0.076, "reflectance_below_the_gap": 0.089, "electronic_polarisability_Å3_per_formula_unit": 20.4, "electronic_permittivity_tensor": [[3.53, 0, 0], [0, 3.53, 0], [0, 0, 3.25]], "born_charges_e": [{"site": "Ba1", "mean": 2.57, "tensor": [[2.72, 0, 0], [0, 2.72, 0], [0, 0, 2.27]]}, {"site": "Ba2", "mean": 2.67, "tensor": [[2.56, 0, 0], [0, 2.56, 0], [0, 0, 2.9]]}, {"site": "Sc", "mean": 3.67, "tensor": [[4.06, 0, 0], [0, 4.06, 0], [0, 0, 2.88]]}, {"site": "O1", "mean": -2.28, "tensor": [[-1.91, 0, 0], [0, -1.91, 0], [0, 0, -3.02]]}, {"site": "O2", "mean": -2.51, "tensor": [[-3.43, 0, 0], [0, -2.36, 0], [0, 0, -1.73]]}, {"site": "F", "mean": -1.47, "tensor": [[-1.23, 0, 0], [0, -1.23, 0], [0, 0, -1.94]]}]}, "structure": {"cell": {"a": 4.154, "c": 22.146}, "sites": [["Ba", "2a", 0, 0, 0], ["Ba", "4e", 0, 0, 0.1755], ["Sc", "4e", 0, 0, 0.4097], ["O", "2b", 0, 0, 0.5], ["O", "8g", 0, 0.5, 0.1014], ["F", "4e", 0, 0, 0.2998]], "relaxed_in": "r²SCAN", "starting_structure": "a calculated one, made by putting other elements into a structure from the Materials Project or the Crystallography Open Database and relaxing it with the learned potential PET-OMat"}, "ground_state": {"method": "r²SCAN", "program": "dft", "energy_above_hull_meV_per_atom": 0, "magnetic_order": "none"}, "run_times": {"this_property": ["HSE06 single point (12 atoms, 25 k-points): 10 s on 16 vCPUs (AMD EPYC).", "HSE06 DFPT permittivity and Born charges with their ground state (12 atoms, 25 k-points, further k-points of its own for the field's response): 31 s on 16 vCPUs (AMD EPYC).", "Together these used 11 vCPU-minutes."]}}